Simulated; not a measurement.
{"material": "GaAs₀.₁₂₅Sb₀.₈₇₅/CdSe on InAs(110)", "family": "junctions between semiconductors of different families", "design": {"substrate": "InAs", "face": "110", "first": "GaAs0.125Sb0.875", "second": "CdSe"}, "junction": "GaAs₀.₁₂₅Sb₀.₈₇₅/CdSe on InAs(110)", "substrate": "InAs", "face": "110", "method": "VASP. Each layer is strained to the substrate's lattice and relaxed in r²SCAN+rVV10. Its band edges are HSE06's, plus the shift that spin–orbit coupling gives the valence edge in r²SCAN. A superlattice of the two, relaxed in r²SCAN, lines them up. An alloy's conduction edge is the centre of its lowest unfolded valley. Its valence edge comes from the centre of its cell's three top levels, split again by the standard three-band formula, with its parents' calculated splitting under this strain and the cell's own strength of spin–orbit coupling.", "check_against_measurements": {"summary": "Against 14 measured junctions between families, the barrier for holes missed by 0.38 eV on average and by up to 0.75. Ten have germanium or its tin alloy as one side, six of them from one laboratory, and all ten steps came out too large in size. Only two join a III–V to a II–VI, and both came out about 0.2 eV too small. The other two, with silicon and copper chloride, came out 0.6 eV too small, and silicon-rich layers were left out of these rules after that was seen. Ten were measured on (001), where the offset depends on the interface's make-up, and all were calculated on (110). Barriers for electrons missed by 0.34 on average, their changes were no better than predicting none, and the gaps weren't scored.", "properties": {"barrier for holes": {"bar": "missed, with values 0.38 eV off on average against a bar of 0.34, though its error in a change is 0.17 where predicting no change has 0.49", "least_change_taken_as_resolved": "0.65 eV"}}, "failed": {"barrier for electrons": "an error in a change of 0.34 eV, against a bar of 0.17 and 0.33 for predicting no change"}}, "limits": "The atoms are at rest and the interfaces abrupt. Each layer is taken as coherent and uniform, whether or not it could be grown so. This method's gaps are mostly too small, by up to about 0.3 eV in cubic III–V compounds, 0.5 in cubic II–VI ones and 0.9 in ZnO, so it can close a narrow gap that is really open. Real interfaces between families mix and dope each other, which is left out. Against the centre of the top levels in cells of 256 atoms, in r²SCAN without spin–orbit coupling, an alloy's valence edge was mostly within 0.04 eV, but up to 0.12 too low in alloys of very unlike anions, whose highest, partly localised level lay up to 0.18 above it. The small cell also mixes the valleys, so the conduction edge can lie 0.3 eV above the cell's lowest level, and is then uncertain by about 0.1.", "definition": "A barrier is the step in energy that a carrier meets in passing from the first layer into the second, as the mean of the superlattice's two interfaces. For electrons it is the second layer's conduction edge less the first's, and for holes the first layer's valence edge less the second's.", "barriers_eV": {"HSE06": {"electrons": -0.493, "holes": 1.335}, "HSE06 with spin–orbit coupling": {"electrons": -0.493, "holes": 1.415}}, "alignment_as_calculated": "of type III (a broken gap), with electrons in the second layer and holes in the first, whose edges overlap by 0.03 eV (within the method's error of touching), though its smaller barrier is near enough to zero for the method's error to change the type", "first_layer": {"material": "GaAs0.125Sb0.875", "cell": "one special quasirandom structure of 32 atoms", "unstrained_a_by_Vegards_law_A": 6.052, "mean_strain_in_plane_percent": 0.56, "strain_along_growth_axis_percent": -0.24, "mean_tensile_stress_in_plane_GPa": 0.7, "mean_bond_lengths_A": {"Ga–As": 2.512, "Ga–Sb": 2.646}, "band_gap_eV": {"HSE06": 0.653, "HSE06 with spin–orbit coupling": 0.459}, "HSE06_valleys_above_conduction_edge_eV": {"Γ": [0.0], "L": [0.27, 0.29, 0.37, 0.35], "Δ": [0.71, 0.71, 0.73], "X": [0.76, 0.78, 0.78]}, "splitting_of_top_two_valence_bands_from_its_parents_under_this_strain_eV": 0.042, "small_cells_own_highest_level_above_the_valence_edge_eV": 0.005, "structure_before_relaxing": {"cell_A": [[8.607, 0.0, 0.0], [0.0, 12.172, 0.0], [0.0, 0.0, 8.53]], "symbols": ["Ga", "As", "Ga", "Sb", "Ga", "Sb", "Ga", "As", "Ga", "Sb", "Ga", "Sb", "Ga", "Sb", "Ga", "Sb", "Ga", "Sb", "Ga", "Sb", "Ga", "Sb", "Ga", "Sb", "Ga", "Sb", "Ga", "Sb", "Ga", "Sb", "Ga", "Sb"], "positions_A": [[0.0, 0.0, 1.066], [0.0, 1.522, 3.199], [2.152, 3.043, 3.199], [2.152, 4.564, 1.066], [0.0, 0.0, 5.331], [0.0, 1.522, 7.464], [2.152, 3.043, 7.464], [2.152, 4.564, 5.331], [0.0, 6.086, 1.066], [0.0, 7.608, 3.199], [2.152, 9.129, 3.199], [2.152, 10.65, 1.066], [0.0, 6.086, 5.331], [0.0, 7.608, 7.464], [2.152, 9.129, 7.464], [2.152, 10.65, 5.331], [4.303, 0.0, 1.066], [4.303, 1.522, 3.199], [6.455, 3.043, 3.199], [6.455, 4.564, 1.066], [4.303, 0.0, 5.331], [4.303, 1.522, 7.464], [6.455, 3.043, 7.464], [6.455, 4.564, 5.331], [4.303, 6.086, 1.066], [4.303, 7.608, 3.199], [6.455, 9.129, 3.199], [6.455, 10.65, 1.066], [4.303, 6.086, 5.331], [4.303, 7.608, 7.464], [6.455, 9.129, 7.464], [6.455, 10.65, 5.331]]}, "structure_after_relaxing": {"cell_A": [[8.607, 0.0, 0.0], [0.0, 12.172, 0.0], [0.0, 0.0, 8.538]], "symbols": ["Ga", "As", "Ga", "Sb", "Ga", "Sb", "Ga", "As", "Ga", "Sb", "Ga", "Sb", "Ga", "Sb", "Ga", "Sb", "Ga", "Sb", "Ga", "Sb", "Ga", "Sb", "Ga", "Sb", "Ga", "Sb", "Ga", "Sb", "Ga", "Sb", "Ga", "Sb"], "positions_A": [[0.016, 0.105, 1.166], [0.019, 1.554, 3.222], [2.065, 3.039, 3.289], [2.134, 4.543, 1.078], [0.001, 0.079, 5.241], [0.015, 1.55, 7.455], [2.143, 3.12, 7.372], [2.131, 4.536, 5.316], [0.003, 6.084, 1.07], [0.017, 7.585, 3.222], [2.153, 9.126, 3.2], [2.135, 10.683, 1.084], [0.095, 5.998, 5.337], [0.018, 7.584, 7.454], [2.134, 9.152, 7.47], [2.136, 10.681, 5.317], [4.291, 0.019, 1.074], [4.294, 1.55, 3.221], [6.554, 2.96, 3.207], [6.473, 4.541, 1.085], [4.305, -0.003, 5.337], [4.284, 1.552, 7.457], [6.457, 3.039, 7.467], [6.469, 4.543, 5.32], [4.3, 6.058, 1.081], [4.285, 7.582, 3.218], [6.454, 9.101, 3.218], [6.474, 10.678, 1.085], [4.203, 5.977, 5.32], [4.284, 7.586, 7.453], [6.472, 9.124, 7.455], [6.473, 10.679, 5.32]]}}, "second_layer": {"material": "CdSe", "cell": "four atoms", "unstrained_a_by_Vegards_law_A": 6.115, "mean_strain_in_plane_percent": -0.47, "strain_along_growth_axis_percent": 0.54, "mean_tensile_stress_in_plane_GPa": -0.4, "mean_bond_lengths_A": {"Cd–Se": 2.644}, "band_gap_eV": {"HSE06": 1.495, "HSE06 with spin–orbit coupling": 1.382}, "HSE06_valleys_above_conduction_edge_eV": {"Γ": [-0.0], "L": [1.88, 1.88, 1.82, 1.82], "X": [2.46, 2.46, 2.44], "Δ": [2.57, 2.57, 2.55]}, "r2SCAN_splitting_of_top_two_valence_bands_eV": 0.028, "structure_before_relaxing": {"cell_A": [[4.303, 0.0, 0.0], [0.0, 6.086, 0.0], [0.0, 0.0, 4.336]], "symbols": ["Cd", "Se", "Cd", "Se"], "positions_A": [[0.0, 0.0, 1.084], [0.0, 1.522, 3.252], [2.152, 3.043, 3.252], [2.152, 4.564, 1.084]]}, "structure_after_relaxing": {"cell_A": [[4.303, 0.0, 0.0], [0.0, 6.086, 0.0], [0.0, 0.0, 4.347]], "symbols": ["Cd", "Se", "Cd", "Se"], "positions_A": [[0.0, 0.007, 1.087], [-0.0, 1.515, 3.26], [2.152, 3.05, 3.26], [2.152, 4.558, 1.087]]}}, "superlattice_before_relaxing": {"cell_A": [[8.607, 0.0, 0.0], [0.0, 12.172, 0.0], [0.0, 0.0, 34.466]], "symbols": ["Ga", "As", "Ga", "Sb", "Ga", "Sb", "Ga", "As", "Ga", "Sb", "Ga", "Sb", "Ga", "Sb", "Ga", "Sb", "Ga", "Sb", "Ga", "Sb", "Ga", "Sb", "Ga", "Sb", "Ga", "Sb", "Ga", "Sb", "Ga", "Sb", "Ga", "Sb", "Ga", "As", "Ga", "Sb", "Ga", "Sb", "Ga", "As", "Ga", "Sb", "Ga", "Sb", "Ga", "Sb", "Ga", "Sb", "Ga", "Sb", "Ga", "Sb", "Ga", "Sb", "Ga", "Sb", "Ga", "Sb", "Ga", "Sb", "Ga", "Sb", "Ga", "Sb", "Cd", "Se", "Cd", "Se", "Cd", "Se", "Cd", "Se", "Cd", "Se", "Cd", "Se", "Cd", "Se", "Cd", "Se", "Cd", "Se", "Cd", "Se", "Cd", "Se", "Cd", "Se", "Cd", "Se", "Cd", "Se", "Cd", "Se", "Cd", "Se", "Cd", "Se", "Cd", "Se", "Cd", "Se", "Cd", "Se", "Cd", "Se", "Cd", "Se", "Cd", "Se", "Cd", "Se", "Cd", "Se", "Cd", "Se", "Cd", "Se", "Cd", "Se", "Cd", "Se", "Cd", "Se", "Cd", "Se", "Cd", "Se"], "positions_A": [[0.016, 0.105, 1.166], [0.019, 1.554, 3.222], [2.065, 3.039, 3.289], [2.134, 4.543, 1.078], [0.001, 0.079, 5.241], [0.015, 1.55, 7.455], [2.143, 3.12, 7.372], [2.131, 4.536, 5.316], [0.003, 6.084, 1.07], [0.017, 7.585, 3.222], [2.153, 9.126, 3.2], [2.135, 10.683, 1.084], [0.095, 5.998, 5.337], [0.018, 7.584, 7.454], [2.134, 9.152, 7.47], [2.136, 10.681, 5.317], [4.291, 0.019, 1.074], [4.294, 1.55, 3.221], [6.554, 2.96, 3.207], [6.473, 4.541, 1.085], [4.305, 12.169, 5.337], [4.284, 1.552, 7.457], [6.457, 3.039, 7.467], [6.469, 4.543, 5.32], [4.3, 6.058, 1.081], [4.285, 7.582, 3.218], [6.454, 9.101, 3.218], [6.474, 10.678, 1.085], [4.203, 5.977, 5.32], [4.284, 7.586, 7.453], [6.472, 9.124, 7.455], [6.473, 10.679, 5.32], [0.016, 0.105, 9.705], [0.019, 1.554, 11.761], [2.065, 3.039, 11.827], [2.134, 4.543, 9.616], [0.001, 0.079, 13.779], [0.015, 1.55, 15.993], [2.143, 3.12, 15.91], [2.131, 4.536, 13.854], [0.003, 6.084, 9.608], [0.017, 7.585, 11.76], [2.153, 9.126, 11.738], [2.135, 10.683, 9.622], [0.095, 5.998, 13.875], [0.018, 7.584, 15.992], [2.134, 9.152, 16.008], [2.136, 10.681, 13.856], [4.291, 0.019, 9.612], [4.294, 1.55, 11.76], [6.554, 2.96, 11.746], [6.473, 4.541, 9.623], [4.305, 12.169, 13.876], [4.284, 1.552, 15.996], [6.457, 3.039, 16.005], [6.469, 4.543, 13.858], [4.3, 6.058, 9.619], [4.285, 7.582, 11.756], [6.454, 9.101, 11.756], [6.474, 10.678, 9.623], [4.203, 5.977, 13.858], [4.284, 7.586, 15.991], [6.472, 9.124, 15.993], [6.473, 10.679, 13.858], [8.607, 0.007, 18.163], [8.607, 1.515, 20.337], [2.152, 3.05, 20.337], [2.152, 4.558, 18.163], [8.607, 0.007, 22.511], [8.607, 1.515, 24.684], [2.152, 3.05, 24.684], [2.152, 4.558, 22.511], [8.607, 0.007, 26.858], [8.607, 1.515, 29.032], [2.152, 3.05, 29.032], [2.152, 4.558, 26.858], [8.607, 0.007, 31.205], [8.607, 1.515, 33.379], [2.152, 3.05, 33.379], [2.152, 4.558, 31.205], [8.607, 6.093, 18.163], [8.607, 7.601, 20.337], [2.152, 9.136, 20.337], [2.152, 10.644, 18.163], [8.607, 6.093, 22.511], [8.607, 7.601, 24.684], [2.152, 9.136, 24.684], [2.152, 10.644, 22.511], [8.607, 6.093, 26.858], [8.607, 7.601, 29.032], [2.152, 9.136, 29.032], [2.152, 10.644, 26.858], [8.607, 6.093, 31.205], [8.607, 7.601, 33.379], [2.152, 9.136, 33.379], [2.152, 10.644, 31.205], [4.303, 0.007, 18.163], [4.303, 1.515, 20.337], [6.455, 3.05, 20.337], [6.455, 4.558, 18.163], [4.303, 0.007, 22.511], [4.303, 1.515, 24.684], [6.455, 3.05, 24.684], [6.455, 4.558, 22.511], [4.303, 0.007, 26.858], [4.303, 1.515, 29.032], [6.455, 3.05, 29.032], [6.455, 4.558, 26.858], [4.303, 0.007, 31.205], [4.303, 1.515, 33.379], [6.455, 3.05, 33.379], [6.455, 4.558, 31.205], [4.303, 6.093, 18.163], [4.303, 7.601, 20.337], [6.455, 9.136, 20.337], [6.455, 10.644, 18.163], [4.303, 6.093, 22.511], [4.303, 7.601, 24.684], [6.455, 9.136, 24.684], [6.455, 10.644, 22.511], [4.303, 6.093, 26.858], [4.303, 7.601, 29.032], [6.455, 9.136, 29.032], [6.455, 10.644, 26.858], [4.303, 6.093, 31.205], [4.303, 7.601, 33.379], [6.455, 9.136, 33.379], [6.455, 10.644, 31.205]]}, "superlattice_after_relaxing": {"cell_A": [[8.607, 0.0, 0.0], [0.0, 12.172, 0.0], [0.0, 0.0, 34.466]], "symbols": ["Ga", "As", "Ga", "Sb", "Ga", "Sb", "Ga", "As", "Ga", "Sb", "Ga", "Sb", "Ga", "Sb", "Ga", "Sb", "Ga", "Sb", "Ga", "Sb", "Ga", "Sb", "Ga", "Sb", "Ga", "Sb", "Ga", "Sb", "Ga", "Sb", "Ga", "Sb", "Ga", "As", "Ga", "Sb", "Ga", "Sb", "Ga", "As", "Ga", "Sb", "Ga", "Sb", "Ga", "Sb", "Ga", "Sb", "Ga", "Sb", "Ga", "Sb", "Ga", "Sb", "Ga", "Sb", "Ga", "Sb", "Ga", "Sb", "Ga", "Sb", "Ga", "Sb", "Cd", "Se", "Cd", "Se", "Cd", "Se", "Cd", "Se", "Cd", "Se", "Cd", "Se", "Cd", "Se", "Cd", "Se", "Cd", "Se", "Cd", "Se", "Cd", "Se", "Cd", "Se", "Cd", "Se", "Cd", "Se", "Cd", "Se", "Cd", "Se", "Cd", "Se", "Cd", "Se", "Cd", "Se", "Cd", "Se", "Cd", "Se", "Cd", "Se", "Cd", "Se", "Cd", "Se", "Cd", "Se", "Cd", "Se", "Cd", "Se", "Cd", "Se", "Cd", "Se", "Cd", "Se", "Cd", "Se", "Cd", "Se"], "positions_A": [[0.012, 0.219, 1.236], [0.022, 1.757, 3.219], [2.064, 3.251, 3.334], [2.128, 4.681, 1.115], [-0.001, 0.261, 5.226], [0.01, 1.735, 7.44], [2.139, 3.304, 7.399], [2.128, 4.727, 5.353], [0.0, 6.206, 1.052], [0.021, 7.779, 3.171], [2.156, 9.327, 3.215], [2.131, 10.837, 1.081], [0.095, 6.189, 5.299], [0.015, 7.771, 7.428], [2.132, 9.338, 7.491], [2.135, 10.866, 5.338], [4.299, 0.131, 1.092], [4.291, 1.757, 3.178], [6.556, 3.163, 3.226], [6.48, 4.678, 1.071], [4.303, 12.357, 5.292], [4.282, 1.734, 7.428], [6.453, 3.225, 7.487], [6.468, 4.733, 5.34], [4.304, 6.157, 1.09], [4.282, 7.769, 3.178], [6.452, 9.283, 3.255], [6.48, 10.836, 1.13], [4.199, 6.161, 5.29], [4.282, 7.773, 7.427], [6.469, 9.309, 7.477], [6.47, 10.863, 5.346], [0.011, 0.286, 9.681], [0.015, 1.746, 11.719], [2.065, 3.222, 11.836], [2.134, 4.735, 9.632], [-0.002, 0.293, 13.73], [0.013, 1.706, 15.947], [2.143, 3.245, 15.875], [2.127, 4.728, 13.865], [-0.001, 6.271, 9.586], [0.013, 7.775, 11.738], [2.149, 9.316, 11.778], [2.132, 10.867, 9.647], [0.098, 6.2, 13.855], [0.022, 7.718, 16.003], [2.137, 9.262, 15.992], [2.127, 10.887, 13.898], [4.29, 0.201, 9.585], [4.292, 1.731, 11.733], [6.548, 3.148, 11.778], [6.468, 4.729, 9.645], [4.305, 12.367, 13.854], [4.278, 1.707, 15.995], [6.45, 3.17, 16.012], [6.47, 4.74, 13.899], [4.298, 6.251, 9.594], [4.28, 7.768, 11.735], [6.446, 9.287, 11.788], [6.47, 10.859, 9.645], [4.198, 6.161, 13.829], [4.279, 7.732, 15.958], [6.467, 9.216, 15.949], [6.477, 10.88, 13.889], [8.613, -0.081, 18.06], [8.609, 1.305, 20.336], [2.151, 2.842, 20.257], [2.155, 4.418, 18.082], [8.611, -0.177, 22.53], [8.612, 1.323, 24.707], [2.153, 2.867, 24.647], [2.153, 4.351, 22.452], [8.61, -0.172, 26.899], [8.611, 1.313, 29.094], [2.152, 2.858, 29.011], [2.155, 4.362, 26.837], [8.609, -0.199, 31.286], [8.604, 1.359, 33.472], [2.152, 2.943, 33.443], [2.159, 4.359, 31.191], [8.606, 5.998, 18.152], [8.601, 7.413, 20.391], [2.152, 8.928, 20.318], [2.152, 10.489, 18.144], [8.611, 5.891, 22.552], [8.611, 7.411, 24.709], [2.155, 8.949, 24.663], [2.152, 10.453, 22.487], [8.612, 5.901, 26.883], [8.611, 7.406, 29.057], [2.153, 8.943, 28.997], [2.153, 10.459, 26.838], [8.611, 5.882, 31.228], [8.604, 7.461, 33.387], [2.146, 9.057, 33.433], [2.153, 10.445, 31.172], [4.295, -0.075, 18.104], [4.302, 1.312, 20.369], [6.457, 2.834, 20.312], [6.448, 4.414, 18.157], [4.304, -0.186, 22.547], [4.305, 1.329, 24.708], [6.46, 2.859, 24.662], [6.458, 4.358, 22.484], [4.307, -0.18, 26.884], [4.305, 1.321, 29.06], [6.461, 2.849, 28.996], [6.459, 4.368, 26.837], [4.307, -0.206, 31.229], [4.308, 1.355, 33.397], [6.457, 2.951, 33.397], [6.452, 4.368, 31.158], [4.302, 6.024, 18.122], [4.309, 7.412, 20.381], [6.455, 8.951, 20.292], [6.452, 10.485, 18.095], [4.303, 5.891, 22.545], [4.307, 7.409, 24.708], [6.459, 8.95, 24.656], [6.459, 10.456, 22.478], [4.305, 5.904, 26.891], [4.305, 7.409, 29.067], [6.46, 8.942, 29.001], [6.46, 10.457, 26.837], [4.304, 5.903, 31.253], [4.31, 7.457, 33.436], [6.465, 9.079, 33.459], [6.459, 10.442, 31.179]]}, "run_times": ["r²SCAN+rVV10 relaxation of a strained layer in VASP, 2 runs (4 to 32 atoms): 111 to 2,161 s each on 16 vCPUs (AMD EPYC).", "r²SCAN and HSE06 levels of a strained layer in VASP, 2 runs (4 to 32 atoms): 112 to 4,257 s each on 16 vCPUs (AMD EPYC, Intel Xeon).", "r²SCAN levels of a strained layer, without and with spin–orbit coupling, in VASP, 2 runs (4 to 32 atoms): 41 to 761 s each on 16 vCPUs (AMD EPYC, Intel Xeon).", "r²SCAN relaxation of the superlattice in VASP, 2 runs (128 atoms): 4,717 to 4,885 s each on 60 vCPUs (AMD EPYC)."]}